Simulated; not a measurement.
{"material": "TiN(001) on HfSi(111) (FeB structure)", "family": "metal films on silicides and a germanide", "design": {"metal": "TiN(001)", "substrate": "HfSi(111)"}, "interface": "TiN(001) on HfSi(111) (FeB structure)", "metal_structure": "rock salt", "model": "A clean film on a clean face, at 0 K. It is strained to a common cell with at least six of its atoms to a layer, and never to a smaller one or a multiple of that, even where the two lattices match, so it usually meets the face at many different sites. The work of adhesion is the work to part them, or twice the metal's surface energy if that is less. The contact angle follows from it by the Young–Dupré equation.", "method": "r²SCAN+rVV10 with PAW at 450 eV, in the DFT code. The learned potential PET-MAD searched for the face's reconstruction and the film's placing, and DFT relaxed the lowest that it found, with the ceramic's lower half held and the film's outer layers rigid. There is no dipole correction. Each material's crystal and surface energy, and an insulator's band edges, were calculated once beforehand, and aren't among this design's timed runs.", "check_against_measurements": {"summary": "No measurement of wetting was found for these crystals, so the values are unchecked. On insulating oxides and halides, the same method's changes were 0.73 J/m² off, against 0.84 for predicting none.", "properties": {}}, "warnings": ["The film is perfectly ordered, and none of its elements is let gather at a face. Its contact angle is only formal."], "work_of_adhesion_J_per_m2": 1.79, "work_to_part_J_per_m2": 1.79, "work_to_part_before_sides_relax_J_per_m2": 3.06, "work_to_part_by_PET_MAD_J_per_m2": 1.18, "given_back_as_sides_relax_J_per_m2": {"film": 0.73, "ceramic": 0.54}, "contact_angle_degrees": 90, "metal_surface_energy_J_per_m2": 1.78, "ceramic_surface_energy_mean_of_both_faces_J_per_m2": 2.16, "first_layer_above_highest_ceramic_atom_angstrom": 1.6, "first_layer_to_nearest_ceramic_atom": {"N–Si": {"least_angstrom": 1.77, "mean_angstrom": 2.93, "film_atoms": 11, "film_atoms_near_the_least": 2, "near_means_within_angstrom": 0.35}, "N–Hf": {"least_angstrom": 2.27, "mean_angstrom": 3.12, "film_atoms": 11, "film_atoms_near_the_least": 4, "near_means_within_angstrom": 0.35}, "Ti–Si": {"least_angstrom": 2.55, "mean_angstrom": 2.73, "film_atoms": 11, "film_atoms_near_the_least": 10, "near_means_within_angstrom": 0.35}, "Ti–Hf": {"least_angstrom": 2.66, "mean_angstrom": 3.11, "film_atoms": 11, "film_atoms_near_the_least": 3, "near_means_within_angstrom": 0.35}}, "in_the_top_angstrom_of_a_cell_of_the_bare_face": "2 Si and 1 Hf", "area_angstrom2": 96.5, "film_principal_strains": [0.0262, -0.0426], "angle_as_laid_between_film_shortest_in_plane_bond_and_face_shortest_repeat_degrees": 19.2, "k_mesh": [4, 2, 1], "crystals": ["HfSi is indexed in Pnma, with a = 6.851 Å, b = 3.763 Å, c = 5.215 Å, as DFT relaxed it. It started from the Crystallography Open Database's entry 1538648, which PET-MAD relaxed first."], "structure_relaxed_by_PET_MAD": {"cell_angstrom": [[-1.812, 6.171, 0.0], [-13.822, -6.171, 0.0], [0.0, 0.0, 26.94]], "elements": ["Si", "Si", "Hf", "Hf", "Si", "Si", "Hf", "Hf", "Hf", "Hf", "Si", "Si", "Hf", "Hf", "Si", "Si", "Si", "Si", "Hf", "Hf", "Si", "Si", "Hf", "Hf", "Hf", "Hf", "Si", "Si", "Hf", "Hf", "Si", "Si", "Si", "Si", "Hf", "Hf", "Si", "Si", "Hf", "Hf", "Hf", "Hf", "Si", "Si", "Hf", "Hf", "Si", "Si", "Ti", "Ti", "Ti", "Ti", "Ti", "Ti", "Ti", "Ti", "Ti", "Ti", "Ti", "N", "N", "N", "N", "N", "N", "N", "N", "N", "N", "N", "Ti", "Ti", "Ti", "Ti", "Ti", "Ti", "Ti", "Ti", "Ti", "Ti", "Ti", "N", "N", "N", "N", "N", "N", "N", "N", "N", "N", "N", "Ti", "Ti", "Ti", "Ti", "Ti", "Ti", "Ti", "Ti", "Ti", "Ti", "Ti", "N", "N", "N", "N", "N", "N", "N", "N", "N", "N", "N", "Ti", "Ti", "Ti", "Ti", "Ti", "Ti", "Ti", "Ti", "Ti", "Ti", "Ti", "N", "N", "N", "N", "N", "N", "N", "N", "N", "N", "N"], "positions_angstrom": [[-1.683, -0.464, 5.5], [-9.5, -0.464, 5.5], [-4.212, 0.036, 6.208], [-12.029, 0.036, 6.208], [-6.383, 1.53, 6.098], [-12.388, -4.64, 6.098], [-4.267, 3.354, 6.578], [-10.272, -2.816, 6.578], [-1.214, 1.906, 6.808], [-9.03, 1.906, 6.808], [-6.916, 3.763, 6.83], [-12.922, -2.407, 6.83], [-7.303, -0.835, 7.178], [-15.12, -0.835, 7.178], [-2.038, -0.524, 7.841], [-9.855, -0.524, 7.841], [-3.417, 1.453, 8.232], [-11.234, 1.453, 8.232], [-6.026, 1.746, 8.848], [-12.031, -4.425, 8.848], [-8.243, 3.278, 8.978], [-14.248, -2.893, 8.978], [-4.224, -1.077, 9.264], [-12.041, -1.077, 9.264], [-3.0, 3.753, 9.578], [-9.036, -2.429, 9.55], [-6.856, -0.666, 9.777], [-14.586, -0.652, 9.948], [-1.165, 0.906, 10.018], [-9.063, 0.906, 9.951], [-3.789, 1.253, 10.553], [-11.69, 1.216, 10.657], [-5.249, 3.133, 11.007], [-11.208, -2.967, 11.023], [-7.803, 3.511, 11.554], [-13.763, -2.726, 11.868], [-2.098, 5.052, 11.909], [-8.183, -1.092, 11.789], [-6.003, 0.678, 11.85], [-13.832, 0.698, 12.454], [-2.885, -0.709, 12.071], [-10.779, -0.547, 12.557], [-1.097, 1.165, 13.006], [-8.501, 1.136, 12.552], [-3.309, 2.66, 12.766], [-8.851, -3.5, 12.713], [-6.811, 5.022, 13.453], [-11.435, -3.001, 13.407], [-15.083, 2.065, 15.054], [-17.922, 2.663, 15.273], [-11.423, 4.361, 15.146], [-14.53, 4.876, 14.966], [-15.691, -0.786, 14.711], [-4.826, 6.115, 15.005], [-7.96, 6.626, 15.139], [-10.858, 7.132, 15.063], [-12.067, 1.461, 15.047], [-7.255, 9.377, 15.109], [-8.484, 3.757, 15.089], [-16.811, 0.943, 15.119], [-6.008, 7.774, 14.977], [-13.283, 3.184, 15.224], [-16.247, 3.778, 15.117], [-3.623, 4.277, 14.904], [-6.672, 4.938, 15.217], [-9.667, 5.46, 15.158], [-12.655, 5.968, 14.952], [-13.881, 0.39, 14.872], [-9.068, 8.284, 15.165], [-10.286, 2.654, 14.958], [-13.861, 0.393, 17.156], [-16.833, 0.936, 17.241], [-10.267, 2.637, 17.159], [-13.267, 3.204, 17.235], [-16.241, 3.791, 17.229], [-3.621, 4.345, 17.17], [-6.638, 4.911, 17.233], [-9.665, 5.46, 17.237], [-12.668, 6.014, 17.157], [-6.026, 7.717, 17.169], [-9.064, 8.272, 17.236], [-15.05, 2.076, 17.178], [-18.042, 2.65, 17.252], [-11.463, 4.325, 17.202], [-14.458, 4.898, 17.156], [-15.643, -0.724, 17.14], [-4.828, 6.018, 17.15], [-7.843, 6.59, 17.2], [-10.867, 7.142, 17.189], [-12.056, 1.515, 17.169], [-7.241, 9.395, 17.166], [-8.458, 3.778, 17.187], [-15.055, 2.089, 19.327], [-18.062, 2.65, 19.327], [-11.45, 4.333, 19.327], [-14.457, 4.894, 19.327], [-15.653, -0.716, 19.327], [-4.838, 6.016, 19.327], [-7.845, 6.577, 19.327], [-10.852, 7.138, 19.327], [-12.048, 1.528, 19.327], [-7.248, 9.382, 19.327], [-8.443, 3.772, 19.327], [-16.858, 0.967, 19.328], [-6.043, 7.699, 19.328], [-13.253, 3.211, 19.328], [-16.26, 3.772, 19.328], [-3.633, 4.333, 19.328], [-6.64, 4.894, 19.328], [-9.648, 5.455, 19.328], [-12.655, 6.016, 19.328], [-13.85, 0.406, 19.328], [-9.05, 8.26, 19.328], [-10.245, 2.65, 19.328], [-13.85, 0.406, 21.44], [-16.858, 0.967, 21.44], [-10.245, 2.65, 21.44], [-13.253, 3.211, 21.44], [-16.26, 3.772, 21.44], [-3.633, 4.333, 21.44], [-6.64, 4.894, 21.44], [-9.648, 5.455, 21.44], [-12.655, 6.016, 21.44], [-6.043, 7.699, 21.44], [-9.05, 8.26, 21.44], [-15.055, 2.089, 21.44], [-18.062, 2.65, 21.44], [-11.45, 4.333, 21.44], [-14.457, 4.894, 21.44], [-15.653, -0.716, 21.44], [-4.838, 6.016, 21.44], [-7.845, 6.577, 21.44], [-10.852, 7.138, 21.44], [-12.048, 1.528, 21.44], [-7.248, 9.382, 21.44], [-8.443, 3.772, 21.44]]}, "structure_relaxed_by_DFT": {"cell_angstrom": [[-1.812, 6.171, 0.0], [-13.822, -6.171, 0.0], [0.0, 0.0, 26.94]], "elements": ["Si", "Si", "Hf", "Hf", "Si", "Si", "Hf", "Hf", "Hf", "Hf", "Si", "Si", "Hf", "Hf", "Si", "Si", "Si", "Si", "Hf", "Hf", "Si", "Si", "Hf", "Hf", "Hf", "Hf", "Si", "Si", "Hf", "Hf", "Si", "Si", "Si", "Si", "Hf", "Hf", "Si", "Si", "Hf", "Hf", "Hf", "Hf", "Si", "Si", "Hf", "Hf", "Si", "Si", "Ti", "Ti", "Ti", "Ti", "Ti", "Ti", "Ti", "Ti", "Ti", "Ti", "Ti", "N", "N", "N", "N", "N", "N", "N", "N", "N", "N", "N", "Ti", "Ti", "Ti", "Ti", "Ti", "Ti", "Ti", "Ti", "Ti", "Ti", "Ti", "N", "N", "N", "N", "N", "N", "N", "N", "N", "N", "N", "Ti", "Ti", "Ti", "Ti", "Ti", "Ti", "Ti", "Ti", "Ti", "Ti", "Ti", "N", "N", "N", "N", "N", "N", "N", "N", "N", "N", "N", "Ti", "Ti", "Ti", "Ti", "Ti", "Ti", "Ti", "Ti", "Ti", "Ti", "Ti", "N", "N", "N", "N", "N", "N", "N", "N", "N", "N", "N"], "positions_angstrom": [[-1.683, -0.464, 5.5], [-9.5, -0.464, 5.5], [-4.212, 0.036, 6.208], [-12.029, 0.036, 6.208], [-6.383, 1.53, 6.098], [-12.388, -4.64, 6.098], [-4.267, 3.354, 6.578], [-10.272, -2.816, 6.578], [-1.214, 1.906, 6.808], [-9.03, 1.906, 6.808], [-6.916, 3.763, 6.83], [-12.922, -2.407, 6.83], [-7.303, -0.835, 7.178], [-15.12, -0.835, 7.178], [-2.038, -0.524, 7.841], [-9.855, -0.524, 7.841], [-3.417, 1.453, 8.232], [-11.234, 1.453, 8.232], [-6.026, 1.746, 8.848], [-12.031, -4.425, 8.848], [-8.243, 3.278, 8.978], [-14.248, -2.893, 8.978], [-4.224, -1.077, 9.264], [-12.041, -1.077, 9.264], [-2.989, 3.748, 9.567], [-9.019, -2.428, 9.544], [-6.87, -0.666, 9.777], [-14.583, -0.642, 9.932], [-1.169, 0.897, 9.992], [-9.068, 0.905, 9.94], [-3.788, 1.244, 10.555], [-11.677, 1.201, 10.649], [-5.249, 3.134, 10.998], [-11.196, -2.956, 10.999], [-7.81, 3.516, 11.564], [-13.759, -2.693, 11.817], [-2.12, 4.993, 11.9], [-8.186, -1.09, 11.854], [-6.012, 0.671, 11.834], [-13.846, 0.726, 12.401], [-2.865, -0.715, 12.084], [-10.795, -0.542, 12.551], [-1.031, 1.168, 12.776], [-8.476, 1.16, 12.581], [-3.412, 2.561, 12.822], [-8.876, -3.508, 12.703], [-6.816, 5.046, 13.423], [-11.459, -2.978, 13.391], [-15.126, 2.051, 15.0], [-17.906, 2.725, 15.215], [-11.401, 4.401, 15.09], [-14.587, 4.902, 14.931], [-15.726, -0.7, 14.559], [-4.78, 6.139, 15.007], [-8.018, 6.645, 15.074], [-10.885, 7.161, 15.055], [-12.075, 1.465, 15.002], [-7.321, 9.402, 15.023], [-8.524, 3.758, 15.011], [-16.85, 0.958, 15.186], [-5.994, 7.809, 14.922], [-13.301, 3.205, 15.203], [-16.277, 3.82, 15.079], [-3.636, 4.307, 14.928], [-6.696, 4.985, 15.192], [-9.68, 5.477, 15.14], [-12.683, 5.978, 14.922], [-13.901, 0.417, 14.83], [-9.09, 8.314, 15.139], [-10.319, 2.66, 14.946], [-13.889, 0.423, 17.134], [-16.848, 0.959, 17.228], [-10.301, 2.652, 17.114], [-13.293, 3.222, 17.183], [-16.255, 3.822, 17.193], [-3.652, 4.367, 17.12], [-6.663, 4.948, 17.17], [-9.674, 5.483, 17.208], [-12.702, 6.012, 17.101], [-6.05, 7.747, 17.091], [-9.077, 8.309, 17.198], [-15.077, 2.102, 17.139], [-18.072, 2.678, 17.21], [-11.476, 4.35, 17.155], [-14.484, 4.92, 17.119], [-15.663, -0.7, 17.159], [-4.855, 6.051, 17.134], [-7.874, 6.622, 17.155], [-10.89, 7.161, 17.165], [-12.077, 1.529, 17.126], [-7.263, 9.423, 17.119], [-8.484, 3.8, 17.145], [-15.078, 2.113, 19.289], [-18.085, 2.674, 19.289], [-11.473, 4.357, 19.289], [-14.48, 4.918, 19.289], [-15.676, -0.692, 19.289], [-4.861, 6.04, 19.289], [-7.868, 6.601, 19.289], [-10.876, 7.162, 19.289], [-12.071, 1.552, 19.289], [-7.271, 9.406, 19.289], [-8.466, 3.796, 19.289], [-16.881, 0.991, 19.289], [-6.066, 7.723, 19.289], [-13.276, 3.235, 19.289], [-16.283, 3.796, 19.289], [-3.656, 4.357, 19.289], [-6.664, 4.918, 19.289], [-9.671, 5.479, 19.289], [-12.678, 6.04, 19.289], [-13.873, 0.43, 19.289], [-9.073, 8.284, 19.289], [-10.268, 2.674, 19.289], [-13.874, 0.43, 21.402], [-16.881, 0.991, 21.402], [-10.268, 2.674, 21.402], [-13.276, 3.235, 21.402], [-16.283, 3.796, 21.402], [-3.656, 4.357, 21.402], [-6.664, 4.918, 21.402], [-9.671, 5.479, 21.402], [-12.678, 6.04, 21.402], [-6.066, 7.723, 21.402], [-9.073, 8.284, 21.402], [-15.078, 2.113, 21.402], [-18.085, 2.674, 21.402], [-11.473, 4.357, 21.402], [-14.48, 4.918, 21.402], [-15.676, -0.692, 21.402], [-4.861, 6.04, 21.402], [-7.868, 6.601, 21.402], [-10.876, 7.162, 21.402], [-12.071, 1.552, 21.402], [-7.271, 9.406, 21.402], [-8.466, 3.796, 21.402]]}, "notes_on_the_results": {"warnings": ["Relaxed from where they part, the two sides would give 2.01 J/m². The work to part is less, since a side lies lower when it's relaxed as it was first made."]}, "run_times": ["search of a film's placings with PET-MAD (136 atoms): 249 s on 16 vCPUs (AMD EPYC).", "r²SCAN+rVV10 relaxation of a slab, 5 runs (48 to 136 atoms): 57 to 659 s each on 16 vCPUs (AMD EPYC, Intel Xeon)."]}